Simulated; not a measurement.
{"formula": "Pb2(CO3)(S2O3)", "space_group": "Pnma", "property": "elastic stiffness", "method": {"name": "r²SCAN, from the stresses under strains of about 1% with the atoms relaxed, at 0 K", "program": "dft", "known_error": "In our tests of r²SCAN on semiconductors and insulators without moments, the bulk modulus was typically 6% from the measured one (167 crystals), and the shear modulus 4%, mostly too high (57)."}, "notes": ["The constants are the independent ones, in Voigt's notation, with x along a and y in the plane of a and b.", "The first three moduli are a polycrystal's, as Hill's means of Reuss's and Voigt's bounds, and they give the sound speeds and the Debye temperature. The hydrostatic bulk modulus is a single crystal's, in the limit of zero pressure. The minimum conductivity is Cahill's estimate of what vibrations alone would carry in the same solid fully disordered, at high temperature, and isn't the crystal's.", "An elastically stable crystal can still have unstable vibrations.", "The values leave out spin–orbit coupling.", "The remaining notes are on the crystal's structure and ground state.", "The gap in r²SCAN is typically 20 to 30% too narrow, by our tests.", "With spin–orbit coupling a gap in r²SCAN is usually too narrow, so it needn't be nearer the real one than the gap without."], "caution": "The crystal's structure or ground state is in some doubt; see the notes after the results.", "structure": {"cell": {"a": 16.372, "b": 8.775, "c": 4.606}, "sites": [["Pb", "8d", 0.1361, 0.0133, 0.0874], ["C", "4c", 0.2121, 0.25, 0.6208], ["S", "4c", 0.0032, 0.25, 0.5751], ["S", "4c", 0.3862, 0.25, 0.0735], ["O", "4c", 0.0612, 0.25, 0.3283], ["O", "4c", 0.1861, 0.25, 0.8863], ["O", "8d", 0.014, 0.1105, 0.7494], ["O", "8d", 0.2248, 0.1213, 0.4962]], "relaxed_in": "r²SCAN", "starting_structure": "a measured one from the Crystallography Open Database"}, "values": {"bulk_modulus_GPa": 56.2, "shear_modulus_GPa": 21.0, "young_modulus_GPa": 56.0, "poisson_ratio": 0.33, "elastically_stable": true, "elastic_constants_GPa": {"C11": 90.5, "C12": 38.0, "C13": 40.4, "C22": 86.7, "C23": 43.4, "C33": 84.5, "C44": 26.0, "C55": 19.5, "C66": 14.9}, "density_g_per_cm3": 5.89, "hydrostatic_bulk_modulus_GPa": 56.2, "bulk_modulus_bounds_GPa": [56.2, 56.2], "shear_modulus_bounds_GPa": [20.5, 21.4], "universal_anisotropy_index": 0.21, "bulk_over_shear_modulus": 2.68, "young_moduli_along_x_y_z_GPa": [66.6, 60.2, 56.6], "linear_compressibilities_along_x_y_z_per_TPa": [5.88, 5.98, 5.95], "longitudinal_sound_speed_km_per_s": 3.78, "transverse_sound_speed_km_per_s": 1.89, "mean_sound_speed_km_per_s": 2.12, "debye_temperature_K": 255, "minimum_lattice_thermal_conductivity_W_per_m_K": 0.69}, "measured": ["Measured: density 5.947 g/cm³ (fassinaite, calculated from lattice parameters, X-ray)."], "ground_state": {"method": "r²SCAN", "program": "dft", "energy_above_hull_meV_per_atom": 33, "magnetic_order": "none"}, "notes_on_the_results": {"notes": ["The remaining notes are on the crystal's structure and ground state.", "The ground state's band edges weren't searched for again with spin–orbit coupling, so its gap with that may be too wide."]}, "run_times": {"this_property": ["r²SCAN relaxation in a fixed cell for the elastic constants, 7 runs (44 atoms, 30 k-points): from 12 s (1 step) to 2.0 min (9 steps) on 16 vCPUs (Intel Xeon), summing to 7.8 min."]}}